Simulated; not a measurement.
{"formula": "AgSbS", "space_group": "Pnma", "property": "band gap under pressure", "method": {"name": "r²SCAN+rVV10, from cells of slightly less and more volume with the shape and atoms relaxed, at 0 K", "program": "dft", "known_error": "In our tests of r²SCAN on nine mostly stiff crystals without moments, the gap's dE/d ln V was on average 1.0 eV from the measured one and its dE/dP 7 meV per GPa, though a soft crystal's error per GPa can be many times that."}, "notes": ["The slopes leave out spin–orbit coupling, which can change them.", "The remaining notes are on the crystal's structure and ground state.", "r²SCAN+rVV10 puts Cu's and Ag's filled d levels too high, so such a compound's gap is typically 0.6 to 1.1 eV too narrow, and can close."], "caution": "Some of these results are doubtful; see the notes after them.", "values": {"gap_slope_with_pressure_meV_per_GPa": -58.4, "gap_slope_with_log_volume_eV": 2.92, "least_direct_gap_slope_with_log_volume_eV": 0.67, "hydrostatic_bulk_modulus_GPa": 49.9}, "structure": {"cell": {"a": 12.358, "b": 4.201, "c": 6.147}, "sites": [["Ag", "4c", 0.1783, 0.25, 0.0322], ["Sb", "4c", 0.0155, 0.25, 0.3434], ["S", "4c", 0.3328, 0.25, 0.3035]], "relaxed_in": "r²SCAN+rVV10", "starting_structure": "a calculated one from the Alexandria database"}, "ground_state": {"method": "r²SCAN+rVV10", "program": "dft", "energy_above_hull_meV_per_atom": 72, "band_gap_eV": 0.26, "band_gap_with_spin_orbit_eV": 0.23, "magnetic_order": "none"}, "notes_on_the_results": {"notes": ["With 1% less and more volume (steps of 0.01 in ln V), and the shape and atoms relaxed, the pressure changes by +0.51 and −0.49 GPa, which is a bulk modulus of 49.9 GPa. Each 1% of volume changes a by 0.37%, b by 0.38% and c by 0.25%.", "The r²SCAN+rVV10 gap changes by −31 meV when squeezed and by +27 meV when stretched, so dE/d ln V is 2.92 eV and dE/dP is −58.4 meV per GPa.", "The least direct gap changes by −8 meV when squeezed and by +6 meV when stretched, so its dE/d ln V is 0.67 eV and its dE/dP is −13.5 meV per GPa.", "A slope of under 1 eV in the volume is within the method's error, so even its sign is unsure."]}, "run_times": {"this_property": ["r²SCAN+rVV10 relaxation in a fixed cell, 8 runs (12 atoms, 150 k-points): from 7 s (1 step) to 33 s (5 steps) on 16 vCPUs (AMD EPYC), summing to 2.6 min.", "r²SCAN+rVV10 single point with band energies, 3 runs (12 atoms, 72 k-points): from 12 s (bands at 101 k-points) to 14 s (bands at 100 k-points) on 16 vCPUs (AMD EPYC), summing to 39 s.", "Together these used 53 vCPU-minutes."]}}